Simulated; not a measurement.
{"formula": "SmFe2Ge2", "space_group": "I4/mmm", "property": "orbital make-up of the electronic states", "method": {"name": "r²SCAN, with Löwdin's projections of the states", "program": "our DFT code", "known_error": "In our tests on 61 crystals, our DFT code and VASP agreed within 0.05 eV on a centre and 1 point on a share nine times in ten, but another choice of orbitals often changes a share by 10 to 60% of itself, and typically moves a centre by 0.1 eV, or by 0.3 for an early metal's d and 0.7 for a metal's p."}, "notes": ["Our DFT code projects the states on free atoms' orbitals, made orthogonal by Löwdin's method, and our own script averages over energy, so counts and shares are approximate.", "A shell's centre is the mean energy of the middle 80% of its filled states, over all its element's atoms, and its marks are the means around their 10% and 90% points. Its count includes its share of the bonds, so a formally empty shell has one too.", "Energies are from the Fermi level, and states are counted down to −12 eV, or −17 for Sm 5d, Ge 4s and Ge 4p. A shell may have gaps between its marks, so its centre is a mean and needn't be a level. Weight in a distant band can pull a mark far out, and the centre too.", "Densities of states are of both spins, and are converged to about 5%, except beside narrow peaks and in dips. Those at the Fermi level are averaged over about 0.1 eV, so beside a steep edge they take in its tail.", "The rest of the states lies in shells that aren't named, such as most elements' outer s, or in no orbital, as between the atoms. Most metals' empty p shells aren't projected on, so their neighbours' counts and shares take in part of that weight.", "The d shell of Sm is wide enough to take in part of the neighbours' states, so its weight in the filled states and at the Fermi level can be too high.", "The remaining notes are on the crystal's structure and ground state.", "Sm is calculated as trivalent, with its 4f electrons held in the core, so their moment and levels are left out. Its PAW file is pslibrary's, regenerated with an added f projector that was set by agreement with VASP.", "r²SCAN can give a metal moments that are too large, or that the real one lacks, and can choose the wrong order."], "structure": {"cell": {"a": 3.968, "c": 10.902}, "sites": [["Sm", "2a", 0, 0, 0], ["Fe", "4d", 0, 0.5, 0.25], ["Ge", "4e", 0, 0, 0.3838]], "relaxed_in": "r²SCAN", "starting_structure": "a calculated one from the Materials Project"}, "values": {"filled_shells": {"Sm 5d": {"electrons_per_atom": 2.3, "centre_eV": -2.64, "lower_mark_eV": -8.2, "upper_mark_eV": -0.4}, "Fe 3d": {"electrons_per_atom": 6.7, "centre_eV": -2.72, "lower_mark_eV": -4.3, "upper_mark_eV": -0.6}, "Ge 4s": {"electrons_per_atom": 1.4, "centre_eV": -9.24, "lower_mark_eV": -10.7, "upper_mark_eV": -5.1}, "Ge 4p": {"electrons_per_atom": 3.2, "centre_eV": -3.22, "lower_mark_eV": -6.0, "upper_mark_eV": -1.0}}, "states_at_the_fermi_level_per_eV_per_atom": 0.36, "mean_states_per_eV_per_atom_in_ranges_from_the_fermi_level": {"−1.5 to 0 eV": 0.75, "−0.3 to 0 eV": 0.56, "0 to 0.3 eV": 0.27, "0 to 1.5 eV": 0.66}, "shares_at_the_fermi_level_percent": {"Fe 3d": 56, "Sm 5d": 20, "Ge 4p": 17, "Ge 4s": 2, "the rest": 6}, "states_at_the_fermi_level_per_eV_per_atom_of_its_element": {"Sm 5d": 0.36, "Fe 3d": 0.5, "Ge 4s": 0.015, "Ge 4p": 0.15}}, "ground_state": {"method": "r²SCAN", "program": "our DFT code", "energy_above_hull_meV_per_atom": 0, "magnetic_order_without_4f_moments": "ferromagnetic"}, "notes_on_the_results": {"notes": ["Within 1.5 eV of the Fermi level the density of states, per eV and atom and averaged over about 0.1 eV, is highest (1.26) at +1.15 eV. Within 1.5 eV of the Fermi level it is lowest (0.25) at +0.20 eV."]}, "run_times": {"this_property": ["Our DFT code, r²SCAN single point with density of states (5 atoms, 10×10×10 k-mesh, 18×18×18 k-mesh for the density of states, spin-polarised): 28 s on 16 vCPUs (AMD EPYC)."]}}